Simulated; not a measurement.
{"material": "amorphous SiO₂/largely crystalline HfO₂ with an oxide layer of 50% La and 50% Th", "family": "dipole layers between amorphous silica and largely crystalline hafnia", "design": {"dopant": "Th", "codopant": "La", "share": 50}, "added_cations_1e14_per_cm2": {"La": 3.63, "Th": 3.63}, "method": "Learned potentials made this structure. NEP89 quenched the two films, and PET-MAD relaxed them, and then, with every mass set to 25 u, melted the middle of the stack at 5000 K, held it at 3200 K for 4.5 ps, cooled it to 1400 K in 9 ps and then to 100 K, and relaxed it. r²SCAN at 500 eV (PAW, Γ point, dipole correction) then relaxed it for up to 12 steps, towards 0.12 eV/Å. Atoms tagged 0 stayed where the potentials put them, and those tagged 2 moved as one body. The undoped stacks' and crystalline oxides' values were calculated beforehand in the DFT code, with the same PAW files. A threshold shift is the vacuum step of a blank, which is the same stack with a layer of HfO₂, less this stack's.", "check_against_measurements": "This method missed its check: for six elements, differences between mean shifts were 0.32 V off, where 0.25 was allowed and predicting no change gives 0.44. That supports a large change's direction, and not its size. The other quantities are unchecked. No measured shift was compared for Th.", "limits": "There is no silicon channel, gate metal or fixed charge, and the layer was put at the interface by hand. The potentials have no explicit long-range electrostatics. PET-MAD's energies favour large dipoles more than r²SCAN's do, so it probably exaggerates differences between layers. The slab's free faces can set its gap. The melt's height is fixed by an assumed volume for each oxide, which the added thickness mostly repeats.", "note": "This is one small glass. Its step scatters from glass to glass by 0.6 to 1.2 V, depending on the layer, so only the mean of many is a prediction. A state's shares are as the DFT code divides it among the atoms, and another division would give other shares.", "zero_of_the_shifts": "The blank only adds HfO₂ to HfO₂, which should shift nothing, yet its vacuum step lies 0.26 ± 0.05 V from that of the stack with no layer, for an unknown cause. So the zero of these shifts is unsure by about that much, and those from the blank were mostly more negative than the measured ones.", "threshold_shift_of_all_cells_V": {"mean": -0.472, "standard_error": 0.069, "cells": 128, "mean_from_the_stack_with_no_layer": -0.207}, "r2SCAN": {"vacuum_step_hafnia_less_silica_eV": -0.716, "slab_gap_eV": 4.551, "highest_filled_state_shares": {"Si": 0.0, "O": 0.95, "Hf": 0.04, "La": 0.0, "Th": 0.0}, "lowest_empty_state_shares": {"Si": 0.03, "O": 0.43, "Hf": 0.11, "La": 0.07, "Th": 0.36}, "threshold_shift_V": -1.116, "largest_force_left_eV_per_angstrom": 0.075, "dopants": {"La": {"effective_coordination_number": 6.01, "oxygen_bond_angstrom": 2.459, "share_of_its_oxygens_on_Si": 0.67, "share_of_its_oxygens_on_Hf": 0.29}, "Th": {"effective_coordination_number": 5.55, "oxygen_bond_angstrom": 2.345, "share_of_its_oxygens_on_Si": 0.55, "share_of_its_oxygens_on_Hf": 0.3}}, "Si_O_Si_bridges": 39, "oxygens_on_one_Si": 18, "O_O_bonds": 0}, "structure_from_the_learned_potentials": {"cell_angstrom": [10.5, 10.5, 30.0], "elements": "Si O O O O Si O Si O O O O O O O O Si O O O O Si Si O Si Si Si Si O O O O O O O O O Si O O O Si Si O O O Si O Si Si Si Si O O Si O O O O O O O Si Si O O Si Si O Si O O Hf O O O Hf O O Hf O Hf Hf Hf O O O Hf Hf Hf O O O O O O O O O O O Hf O Hf Hf O O O Hf Hf O Hf O Hf O O O O O Hf Hf O O O O O Hf O O O O Hf Hf O Hf O O O O O O O Hf Hf O La La O La O O Th O O O Th La O Th O O O O O O Th", "tags": "1111100110011010000000000111011101111111110010011001101101101011000000012121111111212112121212121221222211211111112122222122211122122111222212221111111111111111111111", "positions_angstrom": [[2.492, 9.902, 11.349], [3.246, 1.428, 15.05], [9.633, 9.813, 13.248], [2.545, 0.18, 12.764], [3.996, 10.304, 10.668], [8.188, 0.898, 7.011], [1.486, 5.811, 5.363], [3.112, 2.949, 14.542], [1.354, 5.627, 12.599], [5.612, 6.841, 7.359], [10.018, 4.666, 8.622], [8.315, 3.437, 10.384], [1.018, 7.929, 18.886], [2.063, 1.444, 7.982], [8.627, 9.385, 10.78], [3.98, 1.221, 6.034], [5.26, 0.381, 6.605], [0.76, 6.857, 7.678], [5.217, 0.581, 8.205], [10.128, 4.132, 6.115], [8.543, 2.496, 7.338], [6.962, 6.324, 8.158], [1.515, 7.2, 6.272], [6.756, 0.891, 6.199], [4.861, 9.972, 9.313], [1.567, 4.677, 11.319], [9.711, 2.57, 10.615], [0.042, 3.442, 14.739], [9.312, 0.175, 6.037], [4.427, 5.563, 12.912], [7.866, 5.393, 12.11], [5.811, 3.841, 11.363], [3.102, 7.544, 6.485], [2.07, 8.393, 11.617], [4.921, 2.615, 17.119], [7.296, 0.208, 13.0], [6.252, 9.438, 9.946], [1.272, 4.535, 17.152], [1.465, 0.035, 10.267], [10.304, 1.748, 9.319], [6.762, 5.528, 9.597], [5.968, 1.44, 17.054], [1.259, 4.335, 6.076], [4.125, 8.691, 8.62], [1.411, 5.683, 10.012], [7.865, 5.227, 7.292], [2.407, 1.551, 6.352], [8.832, 6.639, 14.297], [8.251, 5.204, 13.73], [0.943, 5.465, 8.499], [9.067, 4.085, 7.371], [7.742, 9.189, 9.372], [3.496, 0.883, 19.042], [0.387, 9.993, 7.902], [8.656, 10.458, 12.113], [9.481, 4.11, 13.718], [1.448, 0.438, 5.656], [9.256, 1.392, 11.642], [3.066, 4.045, 11.203], [7.754, 7.709, 8.59], [0.416, 3.506, 11.178], [8.077, 10.421, 8.357], [7.197, 4.555, 10.857], [4.401, 4.175, 12.152], [0.643, 8.482, 5.719], [5.111, 9.277, 6.28], [0.287, 9.986, 6.278], [4.492, 8.036, 7.163], [2.027, 2.975, 5.618], [0.948, 0.635, 8.903], [1.867, 4.512, 7.579], [3.378, 4.427, 19.106], [8.478, 9.671, 23.099], [2.576, 9.607, 17.104], [4.597, 9.664, 24.585], [6.05, 2.538, 20.409], [10.148, 0.9, 20.471], [8.787, 2.668, 20.946], [8.752, 9.585, 20.894], [2.261, 6.271, 19.221], [8.723, 4.402, 19.074], [4.919, 7.895, 20.527], [0.643, 0.909, 24.196], [2.189, 9.668, 19.162], [7.363, 0.922, 22.816], [10.097, 9.64, 16.032], [7.708, 9.206, 16.843], [5.894, 0.917, 24.21], [7.483, 6.155, 19.242], [3.235, 6.155, 23.105], [6.276, 7.895, 18.907], [1.788, 9.657, 24.623], [6.02, 6.117, 20.708], [4.597, 6.158, 24.587], [0.984, 0.842, 18.902], [1.79, 6.154, 24.624], [3.513, 9.623, 20.923], [7.042, 6.17, 24.637], [1.792, 2.656, 24.623], [2.122, 5.918, 17.047], [4.647, 4.414, 22.622], [0.645, 7.907, 24.2], [4.643, 0.912, 22.624], [0.644, 4.407, 24.199], [2.3, 2.516, 19.131], [5.998, 0.444, 18.39], [4.6, 2.666, 24.578], [0.84, 6.168, 20.754], [7.636, 2.733, 19.183], [10.197, 7.919, 20.519], [0.738, 4.767, 18.703], [4.852, 0.848, 20.508], [1.105, 7.931, 14.532], [10.157, 4.465, 20.515], [9.89, 0.921, 22.612], [6.22, 4.494, 18.784], [9.894, 7.916, 22.616], [4.647, 7.906, 22.627], [9.847, 9.67, 24.57], [5.894, 4.417, 24.212], [8.48, 6.17, 23.105], [8.769, 6.198, 20.927], [7.365, 7.918, 22.819], [7.043, 2.668, 24.632], [7.04, 9.668, 24.629], [6.088, 9.71, 20.635], [4.842, 4.384, 20.465], [3.617, 7.913, 18.946], [2.116, 0.907, 22.808], [9.849, 6.165, 24.578], [3.527, 6.216, 20.939], [8.478, 2.671, 23.101], [3.233, 9.658, 23.106], [0.776, 9.659, 20.748], [7.552, 9.565, 19.151], [8.87, 7.878, 18.908], [9.892, 4.419, 22.616], [2.121, 7.906, 22.815], [7.365, 4.424, 22.821], [2.117, 4.406, 22.81], [0.796, 2.744, 20.522], [9.851, 2.667, 24.572], [5.896, 7.914, 24.214], [3.233, 2.658, 23.101], [7.456, 2.184, 17.08], [4.863, 8.777, 16.848], [4.834, 0.405, 13.456], [7.04, 4.613, 14.6], [0.095, 7.602, 12.494], [4.154, 2.877, 13.201], [0.12, 4.539, 15.985], [9.288, 7.531, 16.466], [1.894, 3.053, 17.222], [10.029, 1.96, 15.154], [3.667, 4.242, 15.321], [8.454, 0.421, 15.325], [3.053, 6.495, 14.474], [3.875, 9.087, 14.683], [1.758, 10.07, 15.087], [7.708, 6.177, 17.155], [3.561, 2.629, 20.959], [4.841, 6.665, 16.099], [5.987, 0.52, 15.697], [1.553, 3.265, 14.138], [8.632, 0.887, 19.073], [5.73, 4.692, 16.397]]}, "structure_after_r2SCAN": {"cell_angstrom": [10.5, 10.5, 30.0], "elements": "Si O O O O Si O Si O O O O O O O O Si O O O O Si Si O Si Si Si Si O O O O O O O O O Si O O O Si Si O O O Si O Si Si Si Si O O Si O O O O O O O Si Si O O Si Si O Si O O Hf O O O Hf O O Hf O Hf Hf Hf O O O Hf Hf Hf O O O O O O O O O O O Hf O Hf Hf O O O Hf Hf O Hf O Hf O O O O O Hf Hf O O O O O Hf O O O O Hf Hf O Hf O O O O O O O Hf Hf O La La O La O O Th O O O Th La O Th O O O O O O Th", "tags": "1111100110011010000000000111011101111111110010011001101101101011000000012121111111212112121212121221222211211111112122222122211122122111222212221111111111111111111111", "positions_angstrom": [[2.511, 9.866, 11.282], [3.519, 1.259, 14.827], [9.888, 9.632, 13.036], [2.564, 0.118, 12.687], [4.0, 10.335, 10.633], [8.188, 0.898, 7.011], [1.486, 5.811, 5.363], [3.331, 2.741, 14.237], [1.559, 5.455, 12.508], [5.612, 6.841, 7.359], [10.018, 4.666, 8.622], [8.372, 3.314, 10.208], [1.453, 7.703, 18.416], [2.063, 1.444, 7.982], [8.721, 9.299, 10.676], [3.98, 1.221, 6.034], [5.26, 0.381, 6.605], [0.76, 6.857, 7.678], [5.217, 0.581, 8.205], [10.128, 4.132, 6.115], [8.543, 2.496, 7.338], [6.962, 6.324, 8.158], [1.515, 7.2, 6.272], [6.756, 0.891, 6.199], [4.861, 9.972, 9.313], [1.683, 4.542, 11.194], [9.76, 2.504, 10.542], [0.282, 3.266, 14.404], [9.312, 0.175, 6.037], [4.596, 5.369, 12.541], [7.969, 5.241, 11.884], [5.9, 3.588, 11.06], [3.102, 7.544, 6.485], [2.204, 8.32, 11.468], [5.058, 2.39, 16.994], [7.516, 0.035, 12.916], [6.265, 9.452, 9.95], [1.587, 4.419, 16.704], [1.443, 0.017, 10.262], [10.288, 1.715, 9.22], [6.758, 5.487, 9.541], [6.157, 1.278, 16.761], [1.259, 4.335, 6.076], [4.125, 8.691, 8.62], [1.426, 5.682, 10.003], [7.865, 5.227, 7.292], [2.407, 1.551, 6.352], [9.07, 6.414, 13.947], [8.463, 4.974, 13.44], [0.943, 5.465, 8.499], [9.067, 4.085, 7.371], [7.747, 9.181, 9.346], [3.964, 0.558, 18.588], [0.387, 9.993, 7.902], [8.852, 10.334, 12.002], [9.692, 3.886, 13.376], [1.448, 0.438, 5.656], [9.371, 1.315, 11.579], [3.141, 3.882, 10.911], [7.754, 7.709, 8.59], [0.5, 3.425, 11.034], [8.077, 10.421, 8.357], [7.248, 4.413, 10.677], [4.504, 3.961, 11.834], [0.643, 8.482, 5.719], [5.111, 9.277, 6.28], [0.287, 9.986, 6.278], [4.492, 8.036, 7.163], [2.027, 2.975, 5.618], [0.948, 0.635, 8.903], [1.867, 4.512, 7.579], [3.772, 4.235, 18.611], [8.992, 9.424, 22.602], [3.014, 9.333, 16.703], [5.111, 9.418, 24.088], [6.529, 2.313, 20.004], [10.63, 0.691, 19.926], [9.299, 2.4, 20.452], [9.242, 9.378, 20.383], [2.704, 6.064, 18.764], [9.135, 4.148, 18.616], [5.397, 7.651, 20.056], [1.157, 0.663, 23.699], [2.654, 9.413, 18.741], [7.877, 0.676, 22.319], [10.404, 9.507, 15.83], [7.986, 8.999, 16.456], [6.408, 0.67, 23.712], [7.934, 5.921, 18.776], [3.749, 5.909, 22.608], [6.721, 7.664, 18.454], [2.302, 9.411, 24.126], [6.498, 5.881, 20.259], [5.111, 5.912, 24.09], [1.469, 0.59, 18.381], [2.303, 5.908, 24.127], [4.004, 9.365, 20.467], [7.556, 5.924, 24.14], [2.306, 2.409, 24.126], [2.515, 5.742, 16.553], [5.161, 4.168, 22.125], [1.159, 7.661, 23.703], [5.157, 0.666, 22.127], [1.158, 4.161, 23.702], [2.852, 2.245, 18.548], [6.429, 0.27, 18.053], [5.114, 2.42, 24.082], [1.334, 5.947, 20.323], [8.059, 2.498, 18.746], [10.662, 7.687, 20.03], [1.029, 4.784, 18.196], [5.342, 0.596, 20.037], [1.201, 7.694, 14.363], [10.625, 4.245, 20.012], [10.404, 0.675, 22.115], [6.627, 4.265, 18.359], [10.408, 7.669, 22.12], [5.161, 7.66, 22.13], [10.361, 9.424, 24.073], [6.408, 4.171, 23.714], [8.994, 5.924, 22.608], [9.259, 5.973, 20.432], [7.879, 7.672, 22.322], [7.557, 2.422, 24.134], [7.554, 9.422, 24.132], [6.576, 9.456, 20.204], [5.269, 4.163, 19.984], [4.067, 7.669, 18.494], [2.63, 0.661, 22.311], [10.362, 5.919, 24.081], [4.011, 5.964, 20.456], [8.992, 2.425, 22.604], [3.747, 9.412, 22.609], [1.243, 9.444, 20.278], [7.996, 9.332, 18.695], [9.309, 7.643, 18.432], [10.406, 4.172, 22.119], [2.635, 7.659, 22.318], [7.879, 4.178, 22.324], [2.631, 4.16, 22.313], [1.297, 2.567, 19.882], [10.365, 2.42, 24.075], [6.41, 7.668, 23.717], [3.747, 2.412, 22.604], [7.613, 2.091, 16.658], [5.311, 8.55, 16.42], [5.045, 0.212, 13.186], [7.281, 4.318, 14.285], [0.247, 7.411, 12.248], [4.286, 2.648, 12.848], [0.406, 4.453, 15.565], [9.742, 7.285, 16.048], [2.134, 2.915, 16.787], [10.285, 1.825, 14.935], [3.961, 4.024, 14.968], [8.709, 0.264, 15.162], [3.326, 6.378, 14.145], [4.141, 8.883, 14.267], [1.983, 9.9, 14.869], [8.099, 5.934, 16.711], [4.036, 2.39, 20.431], [5.199, 6.46, 15.674], [6.157, 0.354, 15.419], [1.78, 3.039, 13.794], [9.091, 0.671, 18.504], [5.993, 4.473, 16.069]]}, "run_times": ["melt and quench of 2 cells with the learned potential PET-MAD, 64 runs (166 atoms): 2,621 to 6,286 s each on 4 vCPUs (AMD EPYC, Intel Xeon).", "r²SCAN relaxation, 128 runs (166 atoms): 142 to 2,035 s each on 16 vCPUs (AMD EPYC, Intel Xeon).", "HSE06 single point, 4 runs (166 atoms): 445 to 639 s each on 16 vCPUs (AMD EPYC)."]}